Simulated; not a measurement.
{"formula": "C10H16O2", "space_group": "P2_1", "property": "orbital make-up of the electronic states", "method": {"name": "r²SCAN+rVV10, with Löwdin's projections of the states", "program": "our DFT code", "known_error": "In our tests on 61 crystals, our DFT code and VASP agreed within 0.05 eV on a centre and 1 point on a share nine times in ten, but another choice of orbitals often changes a share by 10 to 60% of itself, and typically moves a centre by 0.1 eV, or by 0.3 for an early metal's d and 0.7 for a metal's p."}, "notes": ["Our DFT code projects the states on free atoms' orbitals, made orthogonal by Löwdin's method, and our own script averages over energy, so counts and shares are approximate.", "A shell's centre is the mean energy of the middle 80% of its filled states, over all its element's atoms, and its marks are the means around their 10% and 90% points. Its count includes its share of the bonds, so a formally empty shell has one too.", "Energies are from the valence-band top, and states are counted down to −12 eV. A shell may have gaps between its marks, so its centre is a mean and needn't be a level. Weight in a distant band can pull a mark far out, and the centre too.", "The shares of the highest filled and the lowest empty state are means over any states that are degenerate with them. Those within 0.3 eV can differ, since a flatter band nearby can outweigh that state.", "The rest of the states lies in shells that aren't named, such as most elements' outer s, or in no orbital, as between the atoms.", "The remaining notes are on the crystal's structure and ground state.", "In a crystal of molecules, the gap in r²SCAN+rVV10 was typically 35 to 45% narrower than by G₀W₀ in our tests."], "caution": "Some of these results are doubtful; see the notes after them.", "values": {"filled_shells": {"C 2p": {"electrons_per_atom": 2.9, "centre_eV": -4.32, "lower_mark_eV": -8.5, "upper_mark_eV": -1.0}, "H 1s": {"electrons_per_atom": 0.7, "centre_eV": -4.88, "lower_mark_eV": -10.3, "upper_mark_eV": -1.5}, "O 2p": {"electrons_per_atom": 4.6, "centre_eV": -3.19, "lower_mark_eV": -7.9, "upper_mark_eV": -0.3}}, "shares_within_0.3_eV_of_the_valence_band_top_percent": {"C 2p": 51, "O 2p": 35, "H 1s": 12, "the rest": 2}, "shares_within_0.3_eV_of_the_conduction_band_bottom_percent": {"C 2p": 71, "H 1s": 16, "O 2p": 2, "the rest": 11}, "shares_of_the_highest_filled_state_percent": {"C 2p": 69, "O 2p": 18, "H 1s": 11, "the rest": 1}, "shares_of_the_lowest_empty_state_percent": {"C 2p": 69, "H 1s": 17, "O 2p": 2, "the rest": 12}}, "structure": {"cell": {"a": 8.431, "b": 5.915, "c": 8.703, "beta": 98.35}, "sites": [["C", "2a", 0.038, 0, 0.188], ["C", "2a", 0.1629, 0.2809, 0.3899], ["C", "2a", 0.1831, 0.057, 0.307], ["C", "2a", 0.3041, 0.3575, 0.1796], ["C", "2a", 0.252, 0.0422, 0.8029], ["C", "2a", 0.331, 0.1103, 0.2271], ["C", "2a", 0.3724, 0.6666, 0.7401], ["C", "2a", 0.4528, 0.4925, 0.176], ["C", "2a", 0.3991, 0.9072, 0.7911], ["C", "2a", 0.4887, 0.0742, 0.3337], ["H", "2a", 0.0121, 0.134, 0.1014], ["H", "2a", 0.0405, 0.3105, 0.4129], ["H", "2a", 0.0598, 0.843, 0.1281], ["H", "2a", 0.0669, 0.4756, 0.754], ["H", "2a", 0.2117, 0.7391, 0.3686], ["H", "2a", 0.2445, 0.2833, 0.5002], ["H", "2a", 0.2291, 0.3682, 0.0655], ["H", "2a", 0.1779, 0.9607, 0.8805], ["H", "2a", 0.1775, 0.0517, 0.6893], ["H", "2a", 0.3305, 0.0075, 0.1223], ["H", "2a", 0.2807, 0.2129, 0.8453], ["H", "2a", 0.2611, 0.6565, 0.6587], ["H", "2a", 0.3545, 0.5647, 0.842], ["H", "2a", 0.4369, 0.6671, 0.1375], ["H", "2a", 0.4864, 0.159, 0.4451], ["H", "2a", 0.5046, 0.8942, 0.359], ["O", "2a", 0.2092, 0.8853, 0.4208], ["O", "2a", 0.2048, 0.4547, 0.2889]], "relaxed_in": "r²SCAN+rVV10", "starting_structure": "a measured one from the Crystallography Open Database"}, "ground_state": {"method": "r²SCAN+rVV10", "program": "our DFT code", "energy_above_hull_meV_per_atom": 137, "magnetic_order": "none"}, "notes_on_the_results": {"notes": ["What a shell has below the lowest energy that is counted, as in the 2s bands of N, O and F, is left out, so its count can be short. That limit may run through a band here, so the marks and centres of H 1s may depend on it.", "The remaining notes are on the crystal's structure and ground state.", "The crystal's relaxation moved far from the starting structure.", "Its volume ends 10% smaller and its cell's a ends 6% shorter than in the measured structure from which it began. The calculation leaves out thermal and zero-point expansion.", "Another structure of this formula, in space group C2/c, made of separate C₅H₈O molecules, lies 18 meV per atom below the crystal."]}, "run_times": {"this_property": ["Our DFT code, r²SCAN+rVV10 single point with density of states (56 atoms, 45 k-points, 490-point k-mesh for the density of states): 99 s on 16 vCPUs (AMD EPYC)."]}}